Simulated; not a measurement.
{"formula": "MnV3Se6", "space_group": "R3", "property": "band gap", "method": {"name": "HSE06, without phonons or spin–orbit coupling", "program": "dft", "known_error": "In our tests HSE06 and r²SCAN disagreed on which magnets are half-metals, as on Co₂MnSi and Co₂FeSi, and we have no test of one spin's gap against measurement."}, "notes": ["HSE06 exaggerates a metal's splitting of the spins, and can make a half-metal of one that really has no such gap, or no moments.", "The calculation keeps the crystal's symmetry, so it could miss a gap that needs orbitals or charges to order, or atoms to pair.", "The remaining notes are on the crystal's structure and ground state.", "r²SCAN can give a metal moments that are too large, or that the real one lacks, and can choose the wrong order."], "caution": "The crystal's structure or ground state is in some doubt; see the notes after the results.", "values": {"band_gap_eV": 0.0, "gap_of_one_spin_eV": 1.56}, "structure": {"cell": {"a": 6.455, "c": 16.941}, "sites": [["Mn", "3a", 0, 0, 0], ["V", "3a", 0, 0, 0.182], ["V", "3a", 0, 0, 0.5045], ["V", "3a", 0, 0, 0.6855], ["Se", "9b", 0.0131, 0.6701, 0.7654], ["Se", "9b", 0.02, 0.3431, 0.2643]], "relaxed_in": "r²SCAN", "starting_structure": "a calculated one from the Alexandria database"}, "ground_state": {"method": "r²SCAN", "program": "dft", "energy_above_hull_meV_per_atom": 46, "band_gap_eV": 0.0, "magnetic_order": "ferromagnetic"}, "notes_on_the_results": {"notes": ["The valence and conduction bands overlap, by at least 0.12 eV.", "It is a half-metal in HSE06: the minority spin has a gap of 1.56 eV, with the Fermi level about 0.1 eV above the gap's lower edge.", "In r²SCAN it is a half-metal too.", "The remaining notes are on the crystal's structure and ground state.", "The Mn and V ions lie on a symmetry axis and, by a rough count from the net moment, may have their d level partly filled, and no run started from a Jahn–Teller distortion that alternates from ion to ion. So r²SCAN could have missed a gap that needs such a distortion, or an order of the orbitals or charges.", "The ground state's bands, in r²SCAN, touch or overlap only slightly, and that functional can close a real gap."]}, "run_times": {"this_property": ["HSE06 single point with band energies, 2 runs (10 atoms, 98 k-points, bands at 11 k-points, spin-polarised): 1.8 to 2.2 min each on 16 vCPUs (AMD EPYC).", "PBEsol+U single point, 8 runs (10 atoms, 16 k-points, spin-polarised): 10 to 37 s each on 4 vCPUs (Intel Xeon), summing to 2.2 min.", "PBEsol+U search for the lowest filling of the orbitals (10 atoms, 16 k-points, spin-polarised, light settings): 2.7 min on 4 vCPUs (Intel Xeon).", "Together these used 83 vCPU-minutes."]}}